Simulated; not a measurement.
{"formula": "Ca3Si3O8(OH)2", "space_group": "P-1", "property": "Seebeck coefficient against doping and temperature", "of": {"carriers": "electrons"}, "method": {"name": "Boltzmann equation at a constant relaxation time, on HSE06's bands with spin–orbit coupling, as our own script fitted them to its levels and r²SCAN's", "program": "The DFT code and BoltzTraP2 26.3.1", "known_error": "In our only tests with gaps over 1 eV in r²SCAN, on three oxides and TiCoSb, whose gaps reach 2.2 eV, it fell short of all 14 measured coefficients, typically by a third. Our checks add no k-points between the lines that a note describes, so a value can occasionally be off by several times what they show, above all where many bands cross near an edge, as in a supercell."}, "notes": ["Each mass is that of one parabolic band with as many electrons and the same conductivity or Seebeck coefficient.", "The values without an axis are for grains of all orientations side by side. In so low a symmetry the axes are the conductivity's principal ones, which are found anew at each doping and temperature.", "While one sign of carrier conducts, the coefficient depends on how the relaxation time changes with energy, and not on its length. The second set of values has scattering in proportion to the density of states, which in doped crystals missed measurements by more, nearly always falling short, and sometimes had the wrong sign.", "The highest power factor is sought among the dopings of 10¹⁷ to 10²¹ per cm³ that give the coefficient the carriers' own sign, and leave the Fermi level within 0.5 eV of the gap.", "Doping only moves the Fermi level in the static crystal's bands, which is crude at 10²¹ per cm³. Phonon drag and polarons are left out, and whether the crystal can be so doped or so heated isn't calculated.", "The remaining notes are on the crystal's structure and ground state.", "The gap in r²SCAN is typically 20 to 30% too narrow, by our tests."], "caution": "Some of these results are doubtful; see the notes after them.", "values": {"net_doping_per_cm3": [1e+18, 1e+19, 1e+20, 1e+21], "seebeck_coefficient_microvolt_per_K": {"300 K": [-397, -207, -65, null], "600 K": [-488, -292, -120, null], "900 K": [-541, -344, -161, null]}, "seebeck_coefficient_with_scattering_by_density_of_states_microvolt_per_K": {"300 K": [-353, -167, -42, null], "600 K": [-440, -247, -84, null], "900 K": [-492, -296, -118, null]}, "seebeck_coefficient_by_axis_microvolt_per_K": {"best conducting": {"300 K": [-397, -207, -65, null], "600 K": [-488, -292, -120, null], "900 K": [-541, -344, -161, null]}, "second": {"300 K": [-397, -207, -65, null], "600 K": [-487, -292, -120, null], "900 K": [-541, -344, -161, null]}, "third": {"300 K": [-397, -207, -65, null], "600 K": [-488, -292, -120, null], "900 K": [-541, -344, -161, null]}}, "conductivity_over_relaxation_time_1e18_per_ohm_m_s": {"300 K": [0.059, 0.58, 5.6, null], "600 K": [0.057, 0.57, 5.5, null], "900 K": [0.055, 0.55, 5.4, null]}, "conductivity_over_relaxation_time_by_axis_1e18_per_ohm_m_s": {"best conducting": {"300 K": [0.06, 0.6, 5.8, null], "600 K": [0.059, 0.59, 5.7, null], "900 K": [0.057, 0.57, 5.6, null]}, "second": {"300 K": [0.058, 0.58, 5.6, null], "600 K": [0.057, 0.57, 5.5, null], "900 K": [0.055, 0.55, 5.4, null]}, "third": {"300 K": [0.057, 0.56, 5.4, null], "600 K": [0.055, 0.55, 5.3, null], "900 K": [0.054, 0.54, 5.2, null]}}, "fermi_level_above_the_conduction_band_bottom_eV": {"300 K": [-0.05, 0.02, 0.16, null], "600 K": [-0.16, -0.04, 0.14, null], "900 K": [-0.29, -0.11, 0.12, null]}, "conductivity_mass_in_electron_masses": {"300 K": [0.48, 0.48, 0.5, null], "600 K": [0.49, 0.5, 0.51, null], "900 K": [0.51, 0.51, 0.52, null]}, "seebeck_mass_in_electron_masses": {"300 K": [0.47, 0.47, 0.48, null], "600 K": [0.48, 0.48, 0.48, null], "900 K": [0.48, 0.48, 0.49, null]}, "highest_power_factor_over_relaxation_time_1e10_W_per_m_K2_s": {"300 K": 2.9, "600 K": 7.9, "900 K": 14}, "doping_at_that_power_factor_per_cm3": {"300 K": 3e+19, "600 K": 8e+19, "900 K": 1e+20}, "seebeck_coefficient_at_that_power_factor_microvolt_per_K": {"300 K": -132, "600 K": -134, "900 K": -137}, "gap_of_these_bands_eV": 6.63}, "structure": {"cell": {"a": 6.805, "b": 6.953, "c": 9.473, "alpha": 95.74, "beta": 108.68, "gamma": 95}, "sites": [["Ca", "2i", 0.1825, 0.2792, 0.3446], ["Ca", "2i", 0.2427, 0.096, 0.6801], ["Ca", "2i", 0.2676, 0.847, 0.0082], ["H", "2i", 0.0211, 0.4006, 0.6538], ["H", "2i", 0.0862, 0.4694, 0.8796], ["Si", "2i", 0.2705, 0.8023, 0.3759], ["Si", "2i", 0.2762, 0.304, 0.0489], ["Si", "2i", 0.3289, 0.6239, 0.661], ["O", "2i", 0.089, 0.1919, 0.0884], ["O", "2i", 0.0899, 0.6079, 0.2947], ["O", "2i", 0.1477, 0.9748, 0.4193], ["O", "2i", 0.1972, 0.7697, 0.7254], ["O", "2i", 0.2061, 0.4079, 0.5926], ["O", "2i", 0.2118, 0.5008, 0.9693], ["O", "2i", 0.3661, 0.1594, 0.9481], ["O", "2i", 0.4015, 0.8559, 0.2706], ["O", "2i", 0.4136, 0.7212, 0.5323], ["O", "2i", 0.4466, 0.3949, 0.2136]], "relaxed_in": "r²SCAN", "starting_structure": "a measured one from the Crystallography Open Database"}, "ground_state": {"method": "r²SCAN", "program": "dft", "energy_above_hull_meV_per_atom": 0, "magnetic_order": "none"}, "notes_on_the_results": {"notes": ["The bands are r²SCAN's, corrected by a fit to HSE06's own levels at 37 k-points. Near the edges the fit misses a point that is left out of it by about 1 meV, on average.", "The bands have a gap of 6.63 eV, against a gap of 5.53 eV in r²SCAN with spin–orbit coupling.", "Within 0.3 eV of their bottom, the conduction bands have minima at Γ (one valley).", "The sums count the calculated bands' states within 1.2 eV of the band edges, with BoltzTraP2's limit on the Fermi function's argument (fd._FD_XMAX) set to 60. For the second set, our script finds the mean squared velocity at each energy in bins of 0.005 meV, on up to eight randomly shifted k-meshes.", "BoltzTraP2 interpolated the bands from 1,188 k-points that symmetry leaves distinct, and misses further points near the edges by about 1 meV. The crystal's lattice planes lie up to 8.9 Å apart, so each k-point near a band edge was put on a line of 16 across the zone, at right angles to those planes. As a check, the sums were repeated with lines of half as many, and with a Fourier series that is smoother from one line to the next, each time with other random shifts. That changes the given tables of Seebeck coefficients and conductivities by 1% or less, with a coefficient's size taken as at least 86 μV/K and at most 500.", "A null Seebeck coefficient at one doping is where the Fermi level would lie over 0.5 eV beyond the gap, which wasn't calculated."]}, "run_times": {"this_property": ["r²SCAN+SOC single point with band energies, 5 runs (36 atoms, 24 k-points): from 21 s (bands at 7 k-points) to 1.7 min (bands at 52 k-points) on 16 vCPUs, summing to 5.0 min.", "Gaussian-process model of a hybrid's correction to the bands, 3 runs: 1 to 2 s each on 4 vCPUs, summing to 5 s.", "HSE06+SOC single point with band energies, 5 runs (36 atoms, 12 k-points, bands at 6 k-points, light settings): 65 s to 2.8 min each on 32 vCPUs, summing to 7.6 min.", "r²SCAN+SOC single point with band energies, 14 runs (36 atoms, 24 k-points): from 79 s (bands at 72 k-points) to 4.0 min (bands at 73 k-points) on 16 vCPUs (Intel Xeon), summing to 37 min.", "BoltzTraP2, band interpolation and Boltzmann transport, 3 runs (36 atoms, 18 bands): from 35 s (596 irreducible k-points) to 47 s (1,188 irreducible k-points) on 4 vCPUs (AMD EPYC), summing to 2.1 min.", "BoltzTraP2, band interpolation and search for valleys (36 atoms, 18 bands, 176 irreducible k-points): 5 s on 4 vCPUs (AMD EPYC).", "Together these used 16 vCPU-hours."]}}